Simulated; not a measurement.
{"formula": "GaAs", "crystal": "GaAs", "space_group": "F-43m", "property": "how much a point defect lowers the lattice thermal conductivity", "of": {"defect": "Cu on Ga's site", "site": "4a (0, 0, 0)", "charge": -2, "unpaired_electrons": 0, "guest's_distance_from_that_site_in_r²SCAN_Å": 0.0, "masses_amu": {"Cu": 63.5, "Ga": 69.7}, "1e20_per_cm3_as_percent_of_the_atoms": 0.23}, "series": ["Defects on Ga's site in GaAs, at a charge of −2, as scatterers of heat", "Cu on Ga's site in GaAs, at each charge, as a scatterer of heat", "Cu on Ga's site in different crystals, at a charge of −2, as a scatterer of heat"], "method": {"programs": "VASP 6.6.1 for the forces, phono3py 4.13 for three-phonon scattering and the Boltzmann equation, FourPhonon 1.3 for four-phonon scattering, and our own scripts for the sum over the three lowest branches, isotope scattering (by Tamura's formula), relaxations, force constants and T-matrix", "steps": ["The defect's spin and starting structure were taken from a separate search of ours in VASP, among several structures. By that search's energies in r²SCAN, set against HSE06's band edges, this is its stable charge for Fermi levels from 0.56 to 1.36 eV above the valence-band top, in a gap of 1.36 eV.", "It was relaxed in r²SCAN in supercells of 64 and 216 sites, and from r²SCAN's structure in HSE06 and in PBEsol in 64, each at that method's own lattice constants, in a uniform background charge. Since one k-point can distort a defect in the small supercell, r²SCAN relaxed it there with 4 symmetric ones, and the force that one alone then leaves was taken out of the other two methods' relaxations. Its distances and stretching constants are given for the large supercell in r²SCAN, and for the small one in the other two.", "In each of those, force constants were calculated for the guest and its first neighbours, and for any far-moved or spin-bearing atoms and their neighbours, by moves of ±0.02 Å, with symmetry used for equivalent atoms. In r²SCAN's small supercell that was done for the nearest 17 atoms, out to about the second neighbours, and every method takes the outer ones' part from there. HSE06 and PBEsol take the change from the small supercell to the large one from r²SCAN. Further out, to about 11 Å, the change in the force constants comes from the defect's strain and the pure crystal's third-order constants.", "Each phonon's rate of scattering is the T-matrix's, which holds to all orders for one defect in an endless crystal (after Mingo and others, 2010). It's averaged over the defect's orientations, multiplied by the concentration, and added to the phonon's other rates. A rate that is given for a frequency is a weighted mean over the phonons within about 12% of it, each scaled to it as the fourth power (or within about 20% and as the square, for the pure crystal's). So near a sharp resonance it can be far from the rate at that very frequency. Mass and bonds interfere, so their separate parts don't add up to the whole. A resonance here is a frequency at which one scattering channel's phase shift rises through an odd multiple of π/2, where that channel scatters as strongly as it can. It may be sharp or very broad, and is counted only if the shift goes on by at least 0.1π before it falls back. The shifts are found with the crystal's spectrum smoothed over about 0.2% of its highest frequency, so a resonance that needs a sharper feature of that spectrum, such as a flat band's edge, isn't counted. In 200 tests on coarser grids of frequencies and wavevectors, 96% gave the same result within 3%. In the others the lowest resonance moved by up to 60%, or was found on only one grid.", "The pure crystal was relaxed in each method, at 0 K and with no thermal expansion. HSE06's was relaxed in r²SCAN with the hybrid's change in the forces and stress added, as found in a supercell of 64 atoms.", "Its harmonic force constants come from moving each atom by ±0.02 Å, in r²SCAN in a supercell of 216 atoms. HSE06's and PBEsol's are those, plus the method's own difference from r²SCAN in 64 atoms. Each supercell has one k-point, away from Γ, and a cutoff of 420 eV. The host's Ga has its d shell in the PAW core. The dipoles' long-range part has VASP's Born charges in PBEsol, and the electronic permittivity in r²SCAN from our DFT code. It's multiplied by 1.01 in HSE06 and 0.88 in PBEsol, as fitted to their distant force constants.", "Its third- and fourth-order constants were fitted to the forces in small, randomly shaken supercells, in r²SCAN and in PBEsol. HSE06 has no fit of its own. It takes r²SCAN's, with the third order multiplied by 1.03, the ratio of the two methods' cubic forces in one shaken supercell.", "The conductivity is the lattice's alone, with three-phonon, four-phonon and natural isotope scattering, and is a mean over directions unless one is named. Relaxation times were summed over a mesh of 29,791 wavevectors, except in the three lowest branches, which our own script summed over 6,000 distinct ones that crowd towards Γ. There the three- and four-phonon rates are interpolated, with the three-phonon ones near Γ calculated on meshes two and four times as fine. For longer waves than were calculated, both are taken to fall as the square of the frequency. What the full solution of the Boltzmann equation adds to the relaxation times' result was taken from a mesh of 9,261 wavevectors, and the tunnelling between branches was added."], "known_error": "This method missed our pass mark against measurements at 300 K. For 11 impurities that give few free carriers, r²SCAN's added thermal resistivity is typically off by a factor of 1.6, either way, where the mark was 1.5. The worst three are off by 2.5 to 3, and the conductivity itself typically by 22%. Of 21 pairs of their samples that differ clearly, 15 are in the right order. A twelfth impurity gave no result. It's much worse for dopants that give free carriers. For five in Si, 3C-SiC and GaN, the measured added resistivity is typically four times r²SCAN's, and can be far more, probably because the carriers' own scattering is left out. So these values aren't those of a crystal with that many free carriers. The change in the force constants is cut off beyond the nearest atoms, in every method alike. Against r²SCAN's own forces for a frozen sound wave, on ten dopants, that put the bonds' part of the scattering off by about 10% in the middle of the acoustic band, and by a typical factor of 1.5 (2.7 at worst) at the lowest frequencies tested, either way. Against published calculations of 12 defects, r²SCAN's added resistivity is within 40% for nine. For three shallow dopants it's about two to four times smaller than theirs, which we haven't explained."}, "results": {"r²SCAN": {"mean_conductivity_at_300_K_without_free_carriers_W_per_m_K": {"pure": 43.2, "1e17 per cm³": 43.1, "1e18 per cm³": 43.0, "1e19 per cm³": 42.1, "1e20 per cm³": 35.7, "1e21 per cm³": 21.1}, "defects_per_cm3_that_lower_it_by": {"a tenth": 4.7e+19, "half": 9.2e+20}, "with_1e20_defects_per_cm3": {"fall_at_300_K_percent": 17, "added_thermal_resistivity_at_300_K_m_K_per_kW": 4.9, "conductivity_at_300_K_with_part_of_the_scattering_W_per_m_K": {"the change of mass alone": 43.0, "the change of the bonds alone": 35.0}, "other_conductivities_W_per_m_K": {"at 200 K": {"pure": 70.5, "with_defects": 53.8}, "at 400 K": {"pure": 30.7, "with_defects": 26.6}, "at 600 K": {"pure": 19.0, "with_defects": 17.4}, "with boundaries that limit free paths to 20 nm, at 300 K": {"pure": 7.19, "with_defects": 6.29}, "with boundaries that limit free paths to 100 nm, at 300 K": {"pure": 16.6, "with_defects": 13.7}, "with boundaries that limit free paths to 1000 nm, at 300 K": {"pure": 31.2, "with_defects": 25.1}}, "below_which_half_of_the_heat_is_carried_by_relaxation_times_at_300_K": {"frequency_THz": {"pure": 1.8}, "free_path_nm": {"pure": 190}}, "mean_scattering_rates_of_phonons_at_300_K_per_ns": {"0.5 THz": {"by_the_defects": 0.009, "by_their_mass_alone": 8.7e-05, "by_their_bonds_alone": 0.0091, "in_the_pure_crystal": 2.2}, "1 THz": {"by_the_defects": 0.18, "by_their_mass_alone": 0.0017, "by_their_bonds_alone": 0.18, "in_the_pure_crystal": 4.8}, "1.5 THz": {"by_the_defects": 1.6, "by_their_mass_alone": 0.013, "by_their_bonds_alone": 1.7, "in_the_pure_crystal": 9.0}, "2 THz": {"by_the_defects": 8.8, "by_their_mass_alone": 0.11, "by_their_bonds_alone": 10, "in_the_pure_crystal": 30}, "3 THz": {"by_the_defects": 25, "by_their_mass_alone": 0.37, "by_their_bonds_alone": 28, "in_the_pure_crystal": 49}, "4 THz": {"by_the_defects": 1.3, "by_their_mass_alone": 0.059, "by_their_bonds_alone": 1.7, "in_the_pure_crystal": 85}}}, "lowest_resonance": "none up to 4.7 THz, below which over 90% of the pure crystal's heat is carried", "the_guest's_neighbours": [{"to": "4 As", "distance_Å": 2.35, "stretching_constant_eV_per_Å2": 4.5}], "Ga's_neighbours_in_the_pure_crystal": [{"to": "4 As", "distance_Å": 2.46, "stretching_constant_eV_per_Å2": 5.9}], "principal_stiffnesses_against_moving_that_atom_alone_eV_per_Å2": {"Cu": [6.5, 6.5, 6.5], "Ga in the pure crystal": [9.6, 9.6, 9.6]}}, "HSE06": {"mean_conductivity_at_300_K_without_free_carriers_W_per_m_K": {"pure": 46.9, "1e17 per cm³": 46.9, "1e18 per cm³": 46.7, "1e19 per cm³": 45.3, "1e20 per cm³": 36.6, "1e21 per cm³": 20.5}, "defects_per_cm3_that_lower_it_by": {"a tenth": 3.4e+19, "half": 6.3e+20}, "with_1e20_defects_per_cm3": {"fall_at_300_K_percent": 22, "added_thermal_resistivity_at_300_K_m_K_per_kW": 6.0, "conductivity_at_300_K_with_part_of_the_scattering_W_per_m_K": {"the change of mass alone": 46.7, "the change of the bonds alone": 35.9}, "other_conductivities_W_per_m_K": {"at 200 K": {"pure": 76.5, "with_defects": 54.3}, "at 400 K": {"pure": 33.4, "with_defects": 27.7}, "at 600 K": {"pure": 20.8, "with_defects": 18.3}, "with boundaries that limit free paths to 20 nm, at 300 K": {"pure": 7.42, "with_defects": 6.28}, "with boundaries that limit free paths to 100 nm, at 300 K": {"pure": 17.3, "with_defects": 13.5}, "with boundaries that limit free paths to 1000 nm, at 300 K": {"pure": 33.3, "with_defects": 25.2}}, "below_which_half_of_the_heat_is_carried_by_relaxation_times_at_300_K": {"frequency_THz": {"pure": 1.8}, "free_path_nm": {"pure": 220}}, "mean_scattering_rates_of_phonons_at_300_K_per_ns": {"0.5 THz": {"by_the_defects": 0.012, "by_their_mass_alone": 8.2e-05, "by_their_bonds_alone": 0.012, "in_the_pure_crystal": 1.9}, "1 THz": {"by_the_defects": 0.23, "by_their_mass_alone": 0.0016, "by_their_bonds_alone": 0.23, "in_the_pure_crystal": 4.4}, "1.5 THz": {"by_the_defects": 2.0, "by_their_mass_alone": 0.012, "by_their_bonds_alone": 2.2, "in_the_pure_crystal": 7.9}, "2 THz": {"by_the_defects": 15, "by_their_mass_alone": 0.095, "by_their_bonds_alone": 18, "in_the_pure_crystal": 27}, "3 THz": {"by_the_defects": 30, "by_their_mass_alone": 0.39, "by_their_bonds_alone": 32, "in_the_pure_crystal": 50}, "4 THz": {"by_the_defects": 1.6, "by_their_mass_alone": 0.057, "by_their_bonds_alone": 2.0, "in_the_pure_crystal": 70}}}, "lowest_resonance": "none up to 4.8 THz, below which over 90% of the pure crystal's heat is carried", "the_guest's_neighbours": [{"to": "4 As", "distance_Å": 2.37, "stretching_constant_eV_per_Å2": 4.3}], "Ga's_neighbours_in_the_pure_crystal": [{"to": "4 As", "distance_Å": 2.45, "stretching_constant_eV_per_Å2": 6.1}], "principal_stiffnesses_against_moving_that_atom_alone_eV_per_Å2": {"Cu": [6.2, 6.2, 6.2], "Ga in the pure crystal": [10.0, 10.0, 10.0]}}, "PBEsol": {"mean_conductivity_at_300_K_without_free_carriers_W_per_m_K": {"pure": 36.9, "1e17 per cm³": 36.9, "1e18 per cm³": 36.9, "1e19 per cm³": 36.1, "1e20 per cm³": 31.3, "1e21 per cm³": 19.3}, "defects_per_cm3_that_lower_it_by": {"a tenth": 5.7e+19, "half": "over 1e21"}, "with_1e20_defects_per_cm3": {"fall_at_300_K_percent": 15, "added_thermal_resistivity_at_300_K_m_K_per_kW": 4.9, "conductivity_at_300_K_with_part_of_the_scattering_W_per_m_K": {"the change of mass alone": 36.8, "the change of the bonds alone": 30.8}, "other_conductivities_W_per_m_K": {"at 200 K": {"pure": 61.0, "with_defects": 47.8}, "at 400 K": {"pure": 26.2, "with_defects": 23.2}, "at 600 K": {"pure": 16.1, "with_defects": 14.9}, "with boundaries that limit free paths to 20 nm, at 300 K": {"pure": 6.14, "with_defects": 5.5}, "with boundaries that limit free paths to 100 nm, at 300 K": {"pure": 13.6, "with_defects": 11.6}, "with boundaries that limit free paths to 1000 nm, at 300 K": {"pure": 25.8, "with_defects": 21.4}}, "below_which_half_of_the_heat_is_carried_by_relaxation_times_at_300_K": {"frequency_THz": {"pure": 1.6}, "free_path_nm": {"pure": 250}}, "mean_scattering_rates_of_phonons_at_300_K_per_ns": {"0.5 THz": {"by_the_defects": 0.013, "by_their_mass_alone": 0.00011, "by_their_bonds_alone": 0.013, "in_the_pure_crystal": 1.9}, "1 THz": {"by_the_defects": 0.28, "by_their_mass_alone": 0.0022, "by_their_bonds_alone": 0.29, "in_the_pure_crystal": 5.0}, "1.5 THz": {"by_the_defects": 3.1, "by_their_mass_alone": 0.021, "by_their_bonds_alone": 3.5, "in_the_pure_crystal": 11}, "2 THz": {"by_the_defects": 13, "by_their_mass_alone": 0.18, "by_their_bonds_alone": 16, "in_the_pure_crystal": 44}, "3 THz": {"by_the_defects": 31, "by_their_mass_alone": 0.41, "by_their_bonds_alone": 33, "in_the_pure_crystal": 70}, "4 THz": {"by_the_defects": 1.9, "by_their_mass_alone": 0.067, "by_their_bonds_alone": 2.3, "in_the_pure_crystal": 130}}}, "lowest_resonance": "none up to 4.3 THz, below which over 90% of the pure crystal's heat is carried", "the_guest's_neighbours": [{"to": "4 As", "distance_Å": 2.34, "stretching_constant_eV_per_Å2": 4.9}], "Ga's_neighbours_in_the_pure_crystal": [{"to": "4 As", "distance_Å": 2.46, "stretching_constant_eV_per_Å2": 5.9}], "principal_stiffnesses_against_moving_that_atom_alone_eV_per_Å2": {"Cu": [7.0, 7.0, 7.0], "Ga in the pure crystal": [9.3, 9.3, 9.3]}}}, "agreement": "At 300 K, 1e20 of these defects per cm³ lower the mean conductivity by 17% in r²SCAN, 22% in HSE06 and 15% in PBEsol. So the methods roughly agree on the added resistivity, whose largest value is 1.23 times the smallest. Beside that of the Ga that it replaces, the guest's mean stiffness is 33% lower in r²SCAN, 38% lower in HSE06 and 25% lower in PBEsol. In every method the change of the bonds alone scatters more than that of mass. None of them has a resonance in the range that was searched.", "structure": {"host": {"cell_in_Å": {"r²SCAN": {"a": 5.672}, "HSE06": {"a": 5.667}, "PBEsol": {"a": 5.683}}, "sites_in_r²SCAN": [["Ga", "4a", 0.0, 0.0, 0.0], ["As", "4c", 0.25, 0.25, 0.25]], "starting_structure": "a measured one from the Crystallography Open Database"}, "the_guest's_place_in_r²SCAN_as_fractions_of_the_cell": [0.0, 0.0, 0.0], "nearby_atoms_in_r²SCAN_in_Å_from_the_guest_with_x_along_a_and_y_in_the_plane_of_a_and_b": [["Cu", 0.0, 0.0, 0.0], ["As", 1.36, 1.36, 1.37], ["As", -1.36, -1.36, 1.36], ["As", -1.37, 1.36, -1.36], ["As", 1.36, -1.37, -1.36], ["Ga", 2.8, 2.8, 0.06], ["Ga", -2.8, -2.8, 0.05], ["Ga", -2.81, 0.05, -2.8], ["Ga", -0.06, 2.8, -2.8], ["Ga", 2.8, 0.05, 2.81], ["Ga", -0.05, -2.8, 2.8], ["Ga", 2.8, -2.81, -0.05], ["Ga", 0.05, -2.81, -2.8], ["Ga", 2.8, -0.06, -2.8], ["Ga", -2.8, -0.05, 2.8], ["Ga", 0.05, 2.8, 2.81], ["Ga", -2.81, 2.8, -0.05]]}, "notes": {"on all the methods": ["These values are for this defect alone, spread at random, with no clusters or precipitates. The higher concentrations may be far more than the crystal can dissolve.", "A charged defect comes with free carriers or with other defects that balance its charge, and their own scattering is left out, as is any heat that carriers conduct. For a shallow dopant, the free carriers can scatter more than the dopant does.", "The charge's pull on the ions is included only within the supercell. In 16 tests in r²SCAN, carrying it on to 11 Å by Coulomb's law typically raised the added resistivity by about 10% (from −4 to +21%), so it's probably a little low here, unless other charges screen that pull. The rates at the lowest frequencies typically rose by half, and at most nearly threefold, while some others fell. In 56 more tests it moved the lowest resonance by over 10% in about a tenth, and at most by a factor of two.", "Spin–orbit coupling is left out.", "In r²SCAN, the added resistivity at 1e20 per cm³ changes by 0.87% without the finest mesh of wavevectors, by relaxation times, and by 29% if the second neighbours' own force constants come from the strain alone. So the change in the bonds reaches far, and some of it probably lies beyond the atoms that were moved.", "The pure crystal's own force constants and scattering rates were calculated once beforehand, in 113 core-hours, which the runs below leave out.", "VASP prints its BRMIX warning once in a charged cell's first, rough run, since that starts from neutral atoms' density. That one is harmless."]}, "run_times": ["r²SCAN relaxation in VASP, 2 runs (64 to 216 atoms): 546 to 2,338 s each on 32 vCPUs (AMD EPYC).", "r²SCAN relaxation in VASP (64 atoms): 310 s on 16 vCPUs (AMD EPYC).", "r²SCAN force constants in VASP (64 atoms): 1,081 s on 16 vCPUs (Intel Xeon).", "the change in the force constants, and the supercell's stability, 4 runs: 2 to 3 s each on 4 vCPUs (AMD EPYC).", "r²SCAN force constants in VASP, 2 runs (216 atoms): 2,468 to 2,961 s each on 32 vCPUs (AMD EPYC).", "the T-matrix, and the Boltzmann equation in phono3py, 3 runs: 294 to 396 s each on 16 vCPUs (AMD EPYC, Intel Xeon).", "the scattering's phase shifts, for any resonances, 3 runs: 57 to 96 s each on 16 vCPUs (AMD EPYC, Intel Xeon).", "HSE06 relaxation in VASP (64 atoms): 387 s on 16 vCPUs (AMD EPYC).", "HSE06 force constants in VASP (64 atoms): 1,123 s on 16 vCPUs (AMD EPYC).", "PBEsol relaxation in VASP (64 atoms): 66 s on 16 vCPUs (AMD EPYC).", "PBEsol force constants in VASP (64 atoms): 189 s on 16 vCPUs (AMD EPYC)."]}